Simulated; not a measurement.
{"formula": "Pd6Ag2Sn", "space_group": "C2/m", "property": "Mössbauer parameters", "of": {"nucleus": "119Sn"}, "method": {"name": "r²SCAN", "program": "dft", "known_error": "In our tests its isomer shifts missed 27 measured ones by 0.12 mm/s on average, and its splittings were typically a quarter off, and too large for tin(II)."}, "notes": ["The parameters are for atoms at rest. Velocities are for the γ ray of 23.87 keV. The splitting has the sign of eQVzz, for the excited level's tabulated quadrupole moment Q of −132 mb (Stone, IAEA, INDC(NDS)-0833, 2021).", "The isomer shift is against CaSnO₃ or SnO₂, from the density at the nucleus by a straight line that is fitted to the measured shifts of 27 sites. How well it ranks similar crystals hasn't been tested.", "Spin–orbit coupling is left out, which can move the gradients at and beside Sn. In our tests it moved some heavy elements' by next to nothing, and Bi's in Bi₂Se₃ by over half."], "structure": {"cell": {"a": 7.527, "b": 4.661, "c": 8.255, "beta": 96.33}, "sites": [["Pd", "4i", 0.001, 0, 0.673], ["Pd", "4i", 0.3324, 0, 0.8953], ["Pd", "4i", 0.3328, 0, 0.2287], ["Ag", "4i", 0.3329, 0, 0.5602], ["Sn", "2a", 0, 0, 0]], "relaxed_in": "r²SCAN", "starting_structure": "a calculated one from the Alexandria database"}, "values": {"sites": {"Sn": {"isomer_shift_mm_per_s": 1.53, "quadrupole_splitting_mm_per_s": 0.08, "Vzz_1e21_V_per_m2": -0.9, "asymmetry": 0.4, "Vzz_axis": "along c (towards a neighbouring Pd)"}}}, "ground_state": {"method": "r²SCAN", "program": "dft", "energy_above_hull_meV_per_atom": 30, "magnetic_order": "none"}, "notes_on_the_results": {"notes": ["At Sn, a coarser mesh of k-points changes the quadrupole splitting by 0.01 mm/s.", "By Löwdin's projections, Sn's valence shell holds 1.34 s and 2.57 p electrons, of which the p orbital along the axis of Vzz holds 0.86 electrons, and the two across it 0.86 each on average. These counts move charge from anions to cations, so they compare only between sites with like neighbours, and to about 0.03 electron. In our tests an imbalance of under 0.2 electron followed the gradient poorly. In a few test crystals an s electron was worth about +3.6 mm/s of shift, and a p electron −0.4."]}, "run_times": {"this_property": ["r²SCAN single point with electric field gradients, 2 runs (9 atoms): 12 s (1,296 k-points) and 76 s (2,888 k-points) on 16 vCPUs.", "r²SCAN single point (9 atoms, 605 k-points): 28 s on 16 vCPUs (Intel Xeon).", "Together these used 31 vCPU-minutes."]}}